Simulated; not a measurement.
{"formula": "ZnTa2O6", "space_group": "P4_2/mnm", "property": "point defect", "of": {"defect": "Zn vacancy"}, "method": {"name": "HSE06 supercell at one k-point, with the atoms held where r²SCAN left them after a search in PBEsol, and corrected for its size", "program": "VASP 6.6.1, with our DFT code for the band gap and the permittivities, and pydefect 0.10.1 for the correction", "known_error": "This sort of defect wasn't checked systematically, but donors' levels deeper than 0.1 eV were 0.3 eV from measured ones on average, and anion vacancies' 0.5 eV."}, "notes": ["Charges from +4 to −2 were calculated, in a supercell of 72 atoms whose images lie 9.5 Å apart. There, at one mean-value k-point, away from Γ, VASP relaxed 37 defect structures with PBEsol, and then, with r²SCAN, the best at each charge that the defect held. A relaxation stops, often at its first step in the second functional, once it is predicted to gain under 4 meV more in the first or 8 meV in the second, and that gain is counted. One that runs out of steps may have up to 50 meV left. The size correction (after Kumagai and Oba) uses a static permittivity of 38 to 40 by axis.", "At a charge of 0 or above, the vacancy's holes can bond the anions around it in many ways. So further starting structures brought those anions together, or moved one towards the empty site. The most promising new structures, if any, were also relaxed in r²SCAN, and count where it finds them clearly lower. A still lower one isn't ruled out.", "Only the nearest neighbours are listed, so longer bonds may be left out.", "In such a compound of Ta, HSE06's gap may be too wide as well as too narrow, and the levels' depths err with it.", "The remaining notes are on the crystal's structure and ground state.", "In a wide-gap oxide of Ti, V, Nb, Ta, Mo or W, the gap in r²SCAN is typically 0 to 15% below the measured edge of absorption, by our tests."], "caution": "Some of these results are doubtful; see the notes after them.", "values": {"host_band_gap_eV": 4.47, "stable_charges": null, "transition_levels": [{"charges": "+3/-2", "above_valence_band_eV": null, "below_conduction_band_eV": null}]}, "structure": {"cell": {"a": 4.739, "c": 9.188}, "sites": [["Zn", "2a", 0, 0, 0], ["Ta", "4e", 0, 0, 0.332], ["O", "4f", 0.3109, 0.3109, 0], ["O", "8j", 0.2957, 0.2957, 0.323]], "relaxed_in": "r²SCAN", "starting_structure": "a calculated one from the Materials Cloud three-dimensional crystals database, as copied in the data set Massive Atomic Diversity"}, "ground_state": {"method": "r²SCAN", "program": "our DFT code", "energy_above_hull_meV_per_atom": 7, "magnetic_order": "none"}, "notes_on_the_results": {"notes": ["VASP then ran HSE06 on five of the defect's structures and on the perfect cell, with the atoms held. Those are the states that were stable in r²SCAN or might become so, and the hybrid hasn't tested any other charge. The valence-band top is the perfect cell's highest level, moved by r²SCAN's step from its k-point to the true top, and the gap of 4.5 eV is HSE06's by our DFT code. These values leave out spin–orbit coupling, which narrows the ground state's gap by 0.02 eV.", "As the Fermi level rises through the gap, the defect's charge seems to go from +3 to −2. (+3/−2) isn't settled: at a charge of +1, a further electron may well be held like the one before it, but this method can't show by how much. The charge of −2 may not be stable at all, since the state at a charge of +1 may lie lower.", "Counting from the valence-band top, the study from r²SCAN's energies, in the same gap, has (+3/−2) unsettled at 0.88 eV.", "At a charge of −2, its 6 nearest O (at first 2.08 to 2.13 Å away) move about 0.1 Å outwards. At a charge of +3, with one unpaired electron and 93% of the atoms' spin on three O, one O atom nearby moves 1.8 Å, into the empty site, and then has 2 O at 1.37 Å.", "At a charge of +2, HSE06 leaves a force of 2.4 eV/Å, net of any in the perfect cell, on an atom of a localised state that misses being stable by 0.06 eV, so that state might gain up to some tenths of an eV by relaxing.", "These further numbers aren't settled. By HSE06's own states, at +3, +2, 0, −1 and −2, (+3/−2) lies 0.96 eV above the valence-band top.", "The study in r²SCAN has these doubts, which the hybrid hasn't tested. With the Fermi level at the valence-band top, Ta on Zn's site and a distant vacancy of Ta together cost 2.7 eV less, so there this vacancy may turn into such a pair.", "The remaining notes are on the crystal's structure and ground state.", "The crystal lies 7 meV per atom above another structure of this formula, a measured one (COD 2002311) in space group Pbcn."]}, "run_times": {"this_property": ["Our DFT code, r²SCAN single point (18 atoms, 75 k-points): 10 s on 4 vCPUs (AMD EPYC).", "Our DFT code, HSE06 single point with band energies (18 atoms, 32 k-points, bands at 1 k-point): 25 s on 16 vCPUs (AMD EPYC).", "Our DFT code, r²SCAN single point with band energies (18 atoms, 108 k-points, bands at 4 k-points): 9 s on 4 vCPUs (AMD EPYC).", "Our DFT code, r²SCAN DFPT Γ-point phonons, permittivity and Born charges with their ground state (18 atoms, 75 k-points, further k-points of its own for the field's response): 22 s on 16 vCPUs (AMD EPYC).", "pydefect, finite-size charge corrections, 48 runs: 2 to 5 s each on 4 vCPUs, summing to 2.0 min.", "Its runs, timed or not, include those on the perfect crystal, and the semilocal search for the defect's structures."]}}